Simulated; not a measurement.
{"material": "amorphous Si₆₂Al₃₈ oxynitride with 62% N", "nominal_atomic_percent": {"Al": 15.96, "N": 35.97, "O": 22.04, "Si": 26.03}, "how_its_cells_were_made": "The learned potential PET-MAD-S 1.6 cooled 6 melts of about 100 atoms (starting temperature 4000 to 4300 K) at 90 to 270 K/ps, with its pressure corrected to DFT's, to 45% of their starting temperature, and then to 300 K in a few ps. VASP, in r²SCAN+rVV10 without spin, then relaxed each glass's atoms and volume at 0 K. Springs kept the hot anions from pairing. So fast a quench leaves more disorder than a real glass has, and the composition may really crystallise or unmix.", "cell": "Number 6 of 6. One cell's values scatter about the glass's.", "atoms_in_the_cell": {"Al": 16, "N": 36, "O": 22, "Si": 26}, "structure": {"method": "A learned potential's quench, last relaxed in r²SCAN+rVV10 by our DFT code.", "cubic_cell_side_angstrom": 10.338, "positions_angstrom": {"Al": [[5.1, 1.44, 2.77], [9.75, 2.01, 9.57], [5.3, 3.13, 4.7], [0.41, 3.16, 2.15], [1.55, 10.23, 5.85], [0.72, 4.76, 0.24], [1.94, 6.52, 2.33], [6.0, 8.2, 6.96], [8.85, 8.76, 6.57], [7.05, 2.94, 8.15], [4.61, 1.16, 7.39], [8.03, 0.12, 2.7], [6.55, 1.34, 0.4], [4.98, 5.12, 7.22], [6.96, 8.17, 1.35], [2.7, 2.96, 6.08]], "N": [[6.97, 1.55, 2.17], [1.9, 2.16, 2.23], [1.85, 5.06, 9.21], [9.04, 7.99, 4.77], [2.4, 8.62, 5.37], [2.11, 7.44, 8.03], [8.56, 5.96, 2.9], [2.78, 1.08, 6.62], [0.4, 7.57, 2.29], [6.95, 5.04, 7.92], [7.0, 9.29, 5.84], [2.84, 6.73, 0.56], [6.46, 9.74, 10.28], [3.59, 1.85, 8.86], [5.47, 1.25, 4.55], [0.67, 0.81, 4.49], [4.58, 6.95, 6.37], [8.79, 9.3, 1.07], [3.7, 3.86, 0.62], [4.69, 5.49, 9.02], [3.73, 8.91, 10.07], [6.43, 6.68, 4.46], [9.33, 2.6, 3.1], [6.79, 3.87, 3.8], [3.33, 6.1, 3.89], [10.0, 5.29, 7.43], [7.08, 9.01, 2.98], [8.83, 9.39, 8.46], [0.71, 0.91, 8.87], [6.48, 1.61, 6.99], [4.38, 3.78, 6.16], [7.19, 6.49, 0.34], [6.05, 2.67, 9.63], [1.38, 3.13, 7.43], [1.57, 4.68, 1.99], [0.8, 8.68, 9.96]], "O": [[4.67, 1.36, 1.03], [4.73, 8.47, 4.21], [0.65, 6.05, 4.28], [4.2, 3.07, 3.15], [8.3, 5.16, 5.54], [1.88, 3.75, 4.74], [8.96, 2.97, 8.27], [2.9, 8.31, 2.46], [9.68, 5.74, 0.36], [4.98, 9.67, 7.77], [8.25, 0.83, 4.63], [0.34, 9.4, 6.93], [9.54, 2.8, 5.84], [5.3, 7.6, 1.64], [8.31, 1.16, 10.08], [7.88, 3.98, 1.29], [5.95, 7.69, 8.71], [7.92, 7.3, 7.13], [3.07, 0.19, 3.51], [2.15, 5.87, 6.33], [0.79, 10.18, 1.94], [0.06, 3.13, 0.38]], "Si": [[2.05, 1.7, 8.15], [4.45, 2.53, 10.14], [6.73, 0.71, 5.54], [1.57, 0.76, 3.02], [6.3, 6.06, 9.31], [2.93, 3.48, 2.12], [2.03, 5.33, 4.7], [10.12, 3.52, 7.16], [9.62, 1.8, 4.57], [4.75, 6.85, 4.56], [1.27, 5.83, 7.85], [8.33, 5.56, 1.2], [2.3, 7.97, 9.64], [3.89, 7.97, 1.18], [7.48, 5.36, 4.15], [8.32, 5.74, 7.04], [3.36, 5.24, 10.0], [8.15, 9.84, 9.9], [0.11, 8.86, 1.25], [0.16, 9.66, 8.6], [5.22, 9.11, 9.3], [3.26, 8.98, 3.95], [7.71, 3.04, 2.62], [9.8, 7.0, 3.59], [2.9, 7.46, 6.51], [7.36, 8.25, 4.41]]}}, "density": {"method": "The volume that VASP's r²SCAN+rVV10 gave after the learned potential's quench.", "known_error": "It was 4% from the measured density (root mean square) in 45 oxide glasses and dense films.", "g_per_cm3": 3.03}, "thermal_conductivity": {"method": "Calculated by the harmonic theory of Allen and Feldman, in r²SCAN+rVV10 without spin, by our plane-wave PAW DFT code. That relaxed the cell's atoms again at its volume, to 0.003 eV/Å, and found its force constants by perturbation theory, at 500 eV and Γ. They were interpolated to 4×4×4 wavevectors, with the long-ranged forces of the Born charges. A mode's diffusivity sums its couplings to the others by the heat flux, and we gave that sum's delta function a Gaussian's standard deviation of 1.7 meV, which is four spacings of the lower half of the modes. The modes have Bose–Einstein statistics, and the structure is frozen at every temperature. Anharmonicity, the long free paths of sound waves, any electrons' heat and a film's interfaces are left out.", "known_error": "It usually reads low, and it failed its check on films. For about 55 bulk oxide glasses at room temperature, it gave a median 0.8 of the measured value, and 0.65 to 1.1 for eight in ten. About a quarter of those were measured as diffusivities, which we multiplied by our own heat capacities. For 19 oxide and nitride films the median was 0.8 too, but that range was 0.5 to 1.6, and it predicted the changes between one laboratory's films no better than assuming none. In–Zn and In–Ga–Zn oxides read 0.45 to 0.75, and no oxide of Hf or Zr could be checked. Other temperatures are nearly unchecked, and the cold values can be much lower still, as Si₃N₄'s was at 100 K.", "cautions": ["Some of these results are doubtful; see the notes after them."], "at_300_k_w_per_m_k": 1.4, "along_x_y_and_z_at_300_k_w_per_m_k": [1.54, 1.25, 1.43], "by_temperature_w_per_m_k": {"100 K": 0.532, "150 K": 0.851, "200 K": 1.09, "250 K": 1.27, "300 K": 1.4, "400 K": 1.58, "500 K": 1.69, "600 K": 1.75}, "notes_on_the_results": {"cautions": ["In this cell, halving or doubling the Gaussian changes the value at 100 K by 11%."]}}, "dielectric_response": {"method": "Perturbation theory in r²SCAN+rVV10 by our DFT code, on a shifted 2×2×2 mesh, with the ions' part from the harmonic modes at Γ. One soft mode can dominate that part in a cell.", "known_error": "These weren't themselves checked against measurements. In 356 oxide cells both constants were a median 2% above those of a method in VASP, whose static constant erred by about 25% against measured oxides. That one was 1.6 to 1.8 times too high for five of nine films with much La or Zr, and only 0.4 to 0.6 of the four highest measured constants, those of Nb₂O₅, SrTa₂O₆, LaLuO₃ and a bismuth borate.", "electronic_dielectric_constant": 3.63, "static_dielectric_constant": 8.86, "mean_born_charges_e": {"Al": 2.81, "N": -2.35, "O": -2.03, "Si": 3.24}}, "notes_on_the_results": {"remarks": ["1 of the 6 melts showed Bragg peaks at first, and ended amorphous only when cooled again, faster."]}, "run_times": ["r²SCAN+rVV10 relaxation, perturbation theory with a field and Allen–Feldman sums in our DFT code (100 atoms): 345 s on 16 vCPUs (AMD EPYC)."]}